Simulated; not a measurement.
{"formula": "MgFe2Rh4Al", "space_group": "P4/mmm", "property": "electric field gradients and quadrupole couplings", "method": {"name": "r²SCAN", "program": "dft", "known_error": "In our tests on 74 crystals, none a known magnet or with a U, 83 quadrupole couplings lay typically 10% from the measured ones, but small ones can be far off, and in four salts with nearly degenerate d orbitals Fe's Mössbauer splittings were mostly 1.6 to 3 times too large."}, "notes": ["The gradients are for atoms at rest. Vzz is the tensor's principal value of largest size. A coupling is the size of eQVzz/h, for the isotope's tabulated quadrupole moment Q (Stone, IAEA, INDC(NDS)-0833, 2021). A site's number counts its element's sites in the structure's order.", "The gradients are those of the magnetic state, whose order, uneven filling of the orbitals or slight distortion can give a site a gradient or an asymmetry that the structure's symmetry forbids. Where it makes a site's atoms differ, the largest is given. An NQR line leaves out the hyperfine field of that order, which would split it.", "The remaining notes are on the crystal's structure and ground state.", "r²SCAN can give a metal moments that are too large, or that the real one lacks, and can choose the wrong order."], "caution": "Some of these results are doubtful; see the notes after them.", "structure": {"cell": {"a": 4.245, "c": 6.023}, "sites": [["Mg", "1a", 0, 0, 0], ["Fe", "1b", 0, 0, 0.5], ["Fe", "1c", 0.5, 0.5, 0], ["Rh", "4i", 0, 0.5, 0.256], ["Al", "1d", 0.5, 0.5, 0.5]], "relaxed_in": "r²SCAN", "starting_structure": "a calculated one from the Open Quantum Materials Database"}, "values": {"sites": {"Mg": {"Vzz_1e21_V_per_m2": 0.05, "asymmetry": 0.0, "isotope": "25Mg", "quadrupole_coupling_size_MHz": 0.231, "highest_NQR_line_MHz": 0.069}, "Fe1": {"Vzz_1e21_V_per_m2": -1.15, "asymmetry": 0.0}, "Fe2": {"Vzz_1e21_V_per_m2": 1.36, "asymmetry": 0.0}, "Rh": {"Vzz_1e21_V_per_m2": -0.57, "asymmetry": 0.68}, "Al": {"Vzz_1e21_V_per_m2": 0.01}}}, "ground_state": {"method": "r²SCAN", "program": "dft", "energy_above_hull_meV_per_atom": 0, "magnetic_order": "ferromagnetic"}, "notes_on_the_results": {"notes": ["By Löwdin's projections, Al's p orbital along the axis of Vzz holds 0.84 electrons, and the two across it 0.83 each on average. These counts move charge from anions to cations, so they compare only between sites with like neighbours, and to about 0.03 electron. In our tests an imbalance of under 0.2 electron followed the gradient poorly.", "At Mg, Fe1, Fe2 and Rh, a coarser mesh of k-points may change the gradient by up to a quarter, or by 0.04 × 10²¹ V/m² where it is small.", "At Al the asymmetry comes out as 0.00, with Vzz along c, and 27Al's coupling and highest NQR line as 0.038 and 0.011 MHz. Only Vzz is given as a value, and it shows only that the gradient is near zero, since in a metal so small a one may be mostly the k-mesh's noise."]}, "run_times": {"this_property": ["r²SCAN single point with electric field gradients, 2 runs (8 atoms, spin-polarised): 31 s (1,694 k-points) and 51 s (3,528 k-points) on 16 vCPUs (AMD EPYC).", "r²SCAN single point (8 atoms, 768 k-points, spin-polarised): 58 s on 4 vCPUs (AMD EPYC).", "Together these used 26 vCPU-minutes."]}}